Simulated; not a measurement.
{"what": "The least recoil energy that knocks N off a surface, as in sputtering and in the ion step of plasma atomic layer etching", "surface": "a free monolayer of h-BN", "kick": "It's given to the N atom, 25° from the outward normal, towards one azimuth that was drawn at random from those with no atom straight ahead.", "series": "Other records change the material, its ending, the modifier, its coverage, the kicked atoms or the angle.", "method": "Born–Oppenheimer molecular dynamics in plane-wave PAW DFT, with r²SCAN in VASP, a cutoff of 400 eV and no dipole correction. It has Γ alone, Gaussian smearing of 0.08 eV, whose free energy it follows, and the PAW files B and N.", "search": "The kicked atoms are given one common velocity, and the rest start still, at 0 K. Velocity Verlet moves them on VASP's forces, with no thermostat and a time step that keeps each move under about 0.1 Å. As bonds stretch, the electrons are solved again from spin-polarised starts, and a lower state is taken. A trial near the threshold then goes back to about where that state became the lower. The energy that it still gains is added to the outward motion of the kicked atoms and their ligands. A trial ends once the leading atom has turned back, or has come clear, with whatever it carries, by 2.5 Å more than the covalent radii's sum and at least 4 Å, or by 0.8 Å less once it's over the whole slab and pulled by under 0.2 eV/Å. One that does neither in 1.6 ps or 700 steps, or that nears the slab's next image, counts as not leaving. One that is clear counts as leaving if it has energy to spare. That is its kinetic energy along the normal, less the binding that remains and the numerical drift of the total energy, of which a hot molecule, or one with atoms that weren't kicked, is charged only its rise's share. The binding comes from the slab and the fragment calculated apart, each neutral and as it stands. Kicks are tried until one that takes it off and one that doesn't lie within 6%. That assumes that a stronger kick never does less, which can fail where the atom runs into others or can take them with it. Where that seemed likely, a weaker kick was tried too.", "limits": "This is one site and one direction, and counts only the first flight. What leaves is taken to be neutral, and the electrons stay in their lowest state that was found. Their total spin is free to change, which a real flight may be too quick for, and would then cost more. There are no vibrations, which would spread the threshold, and no spin–orbit coupling, which would lower it for a heavy open-shell atom. It isn't the ion energy at which sputtering begins, since an ion passes on only part of its energy, and that has to be turned outwards.", "check_against_measurements": "Three thresholds in r²SCAN were checked against electron-beam damage. A threshold's largest part is the energy to free an atom, which was checked by 24 elements' cohesive energies, without zero-point or spin–orbit terms. In r²SCAN those are a mean of 0.36 eV (6%) off, and the differences between elements 0.51 eV (25%), of which 94% have the right sign. Those differences miss the mark of 20% that was set beforehand. The three thresholds meet theirs, which counts as a pass for a compound's bare sheet, though only one of them is such a sheet.", "slab": "B₇₅N₇₅, over 406 Å². The sheet has the bulk crystal's lattice, and hangs free. Its lattice is r²SCAN+rVV10's, from our DFT code. Its free atoms were relaxed in r²SCAN in VASP, to a largest force of 0.03 eV/Å.", "threshold_in_r²SCAN": {"eV": 20.2, "between_eV": [19.63, 20.71], "found": "as the middle of those two kicks, to within 2.7%", "the_N_leaves_just_above_it_as": "N", "ratio_to_the_frozen_removal_energy": 1.53}, "the_kicked_atoms": {"about": "In r²SCAN, before the kick. Bonds are judged by distance, up to 1.25 times the covalent radii's sum, but none is counted between a compound's cations, and only one for an H on a non-metal. Bader's charges scatter by about 0.1 e between like atoms.", "kicked_mass_Da": 14.0, "depth_of_the_N_under_the_highest_atom_Å": 0.0, "bonds_to_the_rest_Å": {"N–B": [1.44, 1.44, 1.44]}, "Bader_charges_e": {"the_kicked_N": -2.22, "mean_of_the_atoms_that_hold_it": {"B": 2.22}}, "the_slab's_gap_on_these_k_points_eV": 5.43}, "frozen_removal_energy": {"about": "The energy to take the kicked atoms far away with every atom frozen, theirs and the slab's, as single points on the r²SCAN structure. The slab and the free atoms are each neutral, and each the lowest that a few starting spins led to. The other methods start from r²SCAN's electronic states, and only rVV10 has long-range dispersion. Nothing relaxes, so it's more than a desorption energy.", "eV": {"r²SCAN": 13.19, "r²SCAN+rVV10": 13.24, "PBEsol": 13.56, "RPBE": 12.57, "HSE06": 13.44}, "the_methods": "agree that it costs energy", "spread_eV": 0.99, "spread_%_of_r²SCAN's": 7.5, "moments_in_r²SCAN_μB": {"free N": 3, "the slab that is left": 1.0}}, "trials_in_r²SCAN": [{"kick_eV": 19.63, "outcome": "the N turned back", "after_fs": 127, "steps_calculated": 86, "highest_rise_Å": 3.58, "gained_by_changes_of_spin_state_eV": 0.04, "drift_of_the_total_energy_%_of_the_kick": 0.7}, {"kick_eV": 20.71, "outcome": "N leaves", "after_fs": 52, "steps_calculated": 58, "highest_rise_Å": 4.18, "kinetic_energy_along_the_normal_eV": 1.54, "binding_that_remains_eV": 0.09, "spare_eV": 1.41, "gained_by_changes_of_spin_state_eV": 0.01, "drift_of_the_total_energy_%_of_the_kick": 0.2}], "the_slowest_flight_that_left": {"about": "In r²SCAN, after the kick of 20.71 eV. The rise, the kinetic energy and the pull are along the normal, for the centre of mass of the kicked atoms with any ligands that hung on them, less any that have broken away. Their moment is that within the PAW spheres, which hold only part of it.", "columns": ["fs", "rise_Å", "kinetic_energy_eV", "the_cell's_potential_energy_eV", "pull_back_eV_per_Å", "moment_μB"], "rows": [[3.8, 0.57, 15.7, 2.57, 4.42, 0.0], [7.41, 1.08, 12.49, 6.39, 7.91, 0.0], [10.92, 1.51, 9.01, 9.3, 8.12, 0.0], [16.1, 2.02, 5.99, 11.62, 3.9, 1.08], [22.26, 2.53, 4.09, 14.01, 3.41, 1.26], [29.6, 3.02, 2.69, 15.56, 2.16, 1.51], [39.62, 3.58, 1.86, 14.61, 0.97, 1.73], [49.08, 4.03, 1.57, 14.38, 0.32, 1.85]], "hardest_pull_eV_per_Å": 8.3, "at_a_rise_of_Å": 1.33, "as_N_comes_clear": {"angle_from_the_normal_deg": 33, "kinetic_energy_of_its_sideways_motion_eV": 0.64, "kinetic_energy_of_the_slab_eV": 3.77, "largest_move_of_an_atom_of_the_slab_Å": 0.82}}, "least_energy_of_a_particle_that_could_give_the_kick": {"about": "By the kinematics of one elastic head-on collision, from the r²SCAN threshold. They hold only for one direct hit from behind the atom, as by an electron that has crossed a thin foil, and aren't thresholds for a plasma's ions.", "an_ion_eV": {"He": 29.2, "Ne": 20.8, "Ar": 26.2, "Kr": 41.1, "Xe": 57.9}, "an_electron_keV": 116.0}, "tests_of_the_method": {"The frozen removal energy in r²SCAN on a shifted 2×2 mesh": {"eV": 13.19, "difference_eV": 0.0, "difference_%": 0.0}}, "structure": {"about": "In Å, with atoms counted from 0.", "cell": [[18.754, 10.828, 0.0], [-18.754, 10.828, 0.0], [0.0, 0.0, 14.0]], "symbols": ["B", "B", "B", "B", "B", "B", "B", "B", "B", "B", "B", "B", "B", "B", "B", "B", "B", "B", "B", "B", "B", "B", "B", "B", "B", "N", "N", "N", "N", "N", "N", "N", "N", "N", "N", "N", "N", "N", "N", "N", "N", "N", "N", "N", "N", "N", "N", "N", "N", "N", "B", "B", "B", "B", "B", "B", "B", "B", "B", "B", "B", "B", "B", "B", "B", "B", "B", "B", "B", "B", "B", "B", "B", "B", "B", "N", "N", "N", "N", "N", "N", "N", "N", "N", "N", "N", "N", "N", "N", "N", "N", "N", "N", "N", "N", "N", "N", "N", "N", "N", "B", "B", "B", "B", "B", "B", "B", "B", "B", "B", "B", "B", "B", "B", "B", "B", "B", "B", "B", "B", "B", "B", "B", "B", "B", "N", "N", "N", "N", "N", "N", "N", "N", "N", "N", "N", "N", "N", "N", "N", "N", "N", "N", "N", "N", "N", "N", "N", "N", "N"], "positions": [[0.0, 1.444, 2.028], [-1.25, 3.609, 2.017], [-2.5, 5.774, 2.005], [-3.75, 7.94, 2.004], [-5.001, 10.106, 2.016], [-16.253, 12.271, 2.015], [1.25, 3.609, 2.016], [0.0, 5.774, 2.006], [-1.25, 7.94, 2.002], [-2.5, 10.106, 2.006], [-13.753, 12.271, 2.002], [3.751, 3.609, 2.005], [2.501, 5.774, 2.002], [1.25, 7.94, 2.0], [0.0, 10.105, 2.001], [-11.252, 12.271, 2.002], [-12.502, 14.437, 2.0], [5.001, 5.774, 2.0], [3.751, 7.94, 2.002], [2.501, 10.105, 2.004], [-8.752, 12.271, 2.015], [-10.002, 14.437, 2.006], [7.502, 5.774, 2.001], [6.252, 7.94, 2.006], [5.001, 10.106, 2.015], [-17.504, 11.549, 2.024], [0.0, 2.887, 2.026], [-1.25, 5.053, 2.01], [-2.5, 7.218, 2.003], [-3.75, 9.384, 2.009], [-15.003, 11.549, 2.008], [2.501, 2.887, 2.013], [1.251, 5.053, 2.008], [0.0, 7.218, 2.002], [-1.25, 9.384, 2.003], [-12.502, 11.549, 2.001], [-13.752, 13.715, 2.002], [3.751, 5.053, 2.002], [2.501, 7.218, 2.0], [1.25, 9.384, 2.002], [-10.002, 11.549, 2.007], [-11.252, 13.715, 2.002], [6.252, 5.053, 2.0], [5.001, 7.218, 2.002], [3.751, 9.384, 2.007], [-7.502, 11.549, 2.024], [-8.752, 13.715, 2.015], [-10.002, 15.88, 2.004], [7.502, 7.218, 2.004], [6.252, 9.384, 2.014], [-6.251, 12.271, 2.028], [-7.502, 14.436, 2.017], [-8.752, 16.602, 2.005], [8.752, 7.94, 2.004], [7.502, 10.106, 2.016], [-3.751, 12.271, 2.015], [-5.001, 14.437, 2.016], [-6.251, 16.602, 2.006], [11.253, 7.94, 2.002], [10.002, 10.106, 2.006], [-1.25, 12.271, 2.002], [-2.5, 14.437, 2.005], [-3.75, 16.602, 2.002], [-5.001, 18.768, 2.0], [12.503, 10.105, 2.001], [1.25, 12.271, 2.002], [0.0, 14.437, 2.0], [-1.25, 16.602, 2.0], [-2.5, 18.768, 2.002], [15.003, 10.105, 2.004], [3.751, 12.271, 2.015], [2.501, 14.437, 2.006], [1.25, 16.602, 2.001], [0.0, 18.768, 2.006], [-1.25, 20.933, 2.015], [-5.001, 11.549, 2.024], [-6.251, 13.715, 2.026], [-7.501, 15.88, 2.01], [10.002, 7.218, 2.003], [8.752, 9.384, 2.009], [-2.5, 11.549, 2.008], [-3.75, 13.715, 2.013], [-5.001, 15.88, 2.008], [-6.251, 18.046, 2.002], [11.253, 9.384, 2.003], [0.0, 11.549, 2.001], [-1.25, 13.715, 2.002], [-2.5, 15.88, 2.002], [-3.75, 18.046, 2.0], [13.753, 9.384, 2.002], [2.501, 11.549, 2.007], [1.251, 13.715, 2.002], [0.0, 15.88, 2.0], [-1.25, 18.046, 2.002], [-2.5, 20.211, 2.007], [5.001, 11.549, 2.024], [3.751, 13.715, 2.015], [2.501, 15.88, 2.004], [1.25, 18.046, 2.004], [0.0, 20.211, 2.014], [6.251, 12.271, 2.028], [5.001, 14.436, 2.017], [3.751, 16.602, 2.005], [2.501, 18.768, 2.004], [-17.504, 10.106, 2.016], [8.752, 12.271, 2.015], [7.502, 14.437, 2.016], [6.252, 16.602, 2.006], [-13.752, 7.94, 2.002], [-15.003, 10.106, 2.006], [11.253, 12.271, 2.002], [10.002, 14.437, 2.005], [-10.002, 5.774, 2.002], [-11.252, 7.94, 2.0], [-12.502, 10.105, 2.001], [13.753, 12.271, 2.002], [-6.251, 3.609, 2.0], [-7.501, 5.774, 2.0], [-8.752, 7.94, 2.002], [-10.002, 10.105, 2.004], [16.254, 12.271, 2.015], [-3.75, 3.609, 2.006], [-5.001, 5.774, 2.001], [-6.251, 7.94, 2.006], [-7.501, 10.106, 2.015], [7.502, 11.549, 2.024], [6.252, 13.715, 2.026], [5.001, 15.88, 2.01], [3.751, 18.046, 2.003], [-16.253, 9.384, 2.009], [10.002, 11.549, 2.008], [8.752, 13.715, 2.013], [7.502, 15.88, 2.008], [6.252, 18.046, 2.002], [-13.753, 9.384, 2.003], [12.503, 11.549, 2.001], [11.253, 13.715, 2.002], [-8.752, 5.053, 2.002], [-10.002, 7.218, 2.0], [-11.252, 9.384, 2.002], [15.003, 11.549, 2.007], [-5.001, 2.887, 2.002], [-6.251, 5.053, 2.0], [-7.501, 7.218, 2.002], [-8.752, 9.384, 2.007], [17.504, 11.549, 2.024], [-2.5, 2.887, 2.015], [-3.75, 5.053, 2.004], [-5.001, 7.218, 2.004], [-6.251, 9.384, 2.014]], "held_atoms": [], "kicked_atoms": [26], "direction_of_the_kick": [0.259, -0.334, 0.906], "moves_of_over_0.2_Å_by_the_end_of_the_trial_at_20.71_eV": {"B 0": [0.05, -0.14, 0.81], "B 1": [0.18, 0.0, 0.21], "B 5": [0.0, -0.01, 0.25], "B 6": [-0.21, -0.02, 0.16], "B 7": [0.02, 0.0, 0.3], "N 25": [0.07, -0.05, 0.46], "N 26": [0.91, -1.4, 4.18], "N 27": [0.02, -0.03, 0.31], "N 31": [-0.05, -0.05, 0.39], "N 32": [0.02, 0.03, 0.52], "B 120": [0.1, -0.01, 0.33], "N 145": [0.03, -0.06, 0.68], "N 146": [0.13, -0.01, 0.29]}}, "run_times": ["r²SCAN relaxation in VASP (150 atoms): 323 s on 32 vCPUs (AMD EPYC).", "single point in VASP (r²SCAN), 5 runs (149 to 150 atoms): 272 to 1,229 s each on 32 vCPUs (AMD EPYC, Intel Xeon).", "single points of a free atom or molecule in VASP, in several spin states (r²SCAN) (1 atoms): 18 s on 16 vCPUs (AMD EPYC).", "a leg of a r²SCAN trajectory in VASP, 11 runs (150 atoms): 1,677 to 4,913 s each on 32 vCPUs (AMD EPYC, Intel Xeon).", "single points in VASP (r²SCAN, r²SCAN+rVV10, PBEsol, RPBE), 2 runs (149 to 150 atoms): 238 to 394 s each on 32 vCPUs (AMD EPYC, Intel Xeon).", "single points of a free atom or molecule in VASP, in several spin states (r²SCAN, r²SCAN+rVV10, PBEsol, RPBE) (1 atoms): 28 s on 16 vCPUs (AMD EPYC).", "r²SCAN single point in VASP, with Bader's charges by critic2 (150 atoms): 300 s on 32 vCPUs (AMD EPYC).", "single points in VASP (r²SCAN, HSE06), 2 runs (149 to 150 atoms): 966 to 1,429 s each on 32 vCPUs (AMD EPYC).", "single points of a free atom or molecule in VASP, in several spin states (r²SCAN, HSE06) (1 atoms): 52 s on 16 vCPUs (AMD EPYC)."]}